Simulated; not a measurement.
{"formula": "Ca3SnO", "space_group": "Pm-3m", "property": "point defect", "of": {"defect": "Sn on O's site"}, "method": {"name": "r²SCAN supercell at one k-point, searched from several starting structures in PBEsol, corrected for its size, and set against HSE06's band edges", "program": "VASP 6.6.1, with our DFT code for the band edges and the permittivity, and pydefect 0.10.1 for the correction", "known_error": "This sort of defect wasn't checked systematically, but donors' levels deeper than 0.1 eV were 0.4 eV from measured ones on average, and anion vacancies' 0.6 eV; formation energies were 0.5 eV off for Schottky and Frenkel pairs, nearly all in halides, and a like calculation of neutral oxygen vacancies was 0.8 eV off."}, "notes": ["Charges from +4 to −2 were calculated, in a supercell of 50 atoms whose images lie 10.8 Å apart. There, at one mean-value k-point, away from Γ, VASP relaxed 19 defect structures with PBEsol, and then, with r²SCAN, the best at each charge that the defect held. A relaxation stops, often at its first step in the second functional, once it is predicted to gain under 4 meV more in the first or 8 meV in the second, and that gain is counted. One that runs out of steps may have up to 50 meV left. The size correction (after Kumagai and Oba) uses a static permittivity of 26, from our DFT code's perturbation theory with r²SCAN. That functional gives this crystal a direct gap of only 0.14 eV, so the permittivity is a rough one, from a coarse k-mesh that avoids the points of high symmetry.", "O₂ is taken as no richer than at 1000 K and 1 bar, and all else is at 0 K.", "The values leave out spin–orbit coupling.", "The remaining notes are on the crystal's structure and ground state.", "With spin–orbit coupling a gap in r²SCAN is usually too narrow, so it needn't be nearer the real one than the gap without."], "caution": "Some of these results are doubtful; see the notes after them.", "structure": {"cell": {"a": 4.817}, "sites": [["Ca", "3c", 0, 0.5, 0.5], ["Sn", "1a", 0, 0, 0], ["O", "1b", 0.5, 0.5, 0.5]], "relaxed_in": "r²SCAN", "starting_structure": "a measured one from the Crystallography Open Database"}, "values": {"host_band_gap_eV": 0.37, "stable_charges": null, "transition_levels": [{"charges": "+1/0", "above_valence_band_eV": null, "below_conduction_band_eV": null}], "formation_energy_with_fermi_level_at_valence_band_top_eV": {"+3": 5.96, "+2": 5.24, "+1": 5.12, "0": null}, "formation_energy_with_fermi_level_in_mid_gap_eV": 5.3, "growth_for_these_energies": {"favours_the_defect": "most", "chemical_potentials_from_elements_at_0_K_eV": {"Sn": -0.7, "O": -5.94}, "in_equilibrium_with": ["solid Ca₂Sn from the Materials Project", "solid CaSn from the Materials Project"]}, "opposite_growth": {"chemical_potentials_from_elements_at_0_K_eV": {"Sn": -2.6, "O": -6.44}, "in_equilibrium_with": ["elemental Ca", "solid CaO from the Materials Project"], "adds_to_formation_energy_eV": 1.4}, "unpaired_electrons": {"+1": 1}}, "ground_state": {"method": "r²SCAN", "program": "our DFT code", "energy_above_hull_meV_per_atom": 0, "magnetic_order": "none"}, "notes_on_the_results": {"notes": ["Aligned by the mean electrostatic potential, HSE06's valence-band top lies 0.14 eV below r²SCAN's, and its conduction-band bottom 0.09 eV above r²SCAN's, whose gap is 0.14 eV with the supercell's settings. Unless it is said below, a deep level stays put while those edges move, so its depth changes by that edge's shift.", "The level (+1/0) isn't given: a further electron may well be held like the one before it, but this method can't show how deeply. Whatever that state's energy, the charges +1 and −1 cross 0.23 eV above the valence-band top and 0.14 eV below the conduction-band bottom, so the donor level is at least that deep.", "At a charge of −1, with one unpaired electron and 71% of the atoms' spin on one Sn and six Ca, it has 1 Sn at 2.67 Å and 5 Ca at 2.87 to 3.20 Å, where O had 6 Ca at 2.41 Å (of which 3 Ca are now 4.72 to 5.44 Å away), and lies 3.4 Å off the site, and one Sn atom has moved 1.3 Å away from the defect's site. At a charge of +1, with one unpaired electron and 57% of the atoms' spin on four Ca and one Sn, it has 6 Ca at 2.78 to 3.36 Å and 2 Sn at 2.84 to 2.87 Å, where O had 6 Ca at 2.41 Å (of which 2 Ca are now 4.74 Å away), and lies 2.5 Å off the site, and 2 Ca atoms have moved 0.9 Å off their sites.", "At a charge of −2 it or the atoms near it can rearrange, but the best such structure that was found misses being stable by 0.46 eV where it comes nearest: it has 6 Ca at 2.68 Å, where O had 6 Ca at 2.41 Å.", "These further numbers aren't settled. By r²SCAN's own states, at +4, +3, +2, +1, 0, −1 and −2, (+1/0) lies 0.10 eV inside the conduction band.", "Whether a charge more negative than 0 is stable isn't known, since that turns on an energy that this method can't give.", "These numbers aren't settled, and are only for information. The charges that came out stable are +1 and −1. With the Fermi level at the valence-band top, the formation energy came out at 5.48 eV or less at a charge of 0, 5.58 eV at −1 and 6.40 eV at −2. A bound isn't a run's energy, but that of the next charge with a weakly bound carrier added. Counted from the valence-band top, the runs put the level (+1/−1) at 0.23 eV.", "With the Fermi level at the valence-band top, the formation energy is 7.02 eV at a charge of +4. By these runs that charge is never stable, and in a larger cell the defect may not keep it.", "At a charge of +3, where it isn't stable, the last carriers may be the band's own, which only so small a cell holds near the defect. At a charge of −1 and +1 it has moved so far that it is really an interstitial beside a vacancy. Only the nearest neighbours are listed, so longer bonds may be left out.", "The remaining notes are on the crystal's structure and ground state.", "In r²SCAN, a gap as narrow as this crystal's is often half the real one, or less."]}, "run_times": {"this_property": ["Our DFT code, HSE06 single point (5 atoms, 128 k-points): 9 s on 16 vCPUs (AMD EPYC).", "Our DFT code, HSE06 single point with band energies, 4 runs (5 atoms, 128 k-points, bands at 2 k-points): 16 to 19 s each on 16 vCPUs (AMD EPYC), summing to 69 s.", "Our DFT code, r²SCAN single point with band energies (5 atoms, 256 k-points, bands at 4 k-points): 5 s on 4 vCPUs (AMD EPYC).", "Our DFT code, r²SCAN DFPT permittivity and Born charges with their ground state (5 atoms, 5×5×5 k-mesh): 31 s on 4 vCPUs (AMD EPYC).", "Our DFT code, r²SCAN DFPT Γ-point phonons with their ground state (5 atoms, 5×5×5 k-mesh): 1.7 min on 4 vCPUs (AMD EPYC).", "pydefect, finite-size charge corrections, 21 runs: 1 to 4 s each on 4 vCPUs, summing to 46 s.", "Its runs, timed or not, include those on the perfect crystal, and any on an element, but not those behind its hull of competing phases."]}}